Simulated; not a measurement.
{"formula": "Ti6IrPt", "space_group": "Pm-3", "property": "orbital make-up of the electronic states", "method": {"name": "r²SCAN, with Löwdin's projections of the states", "program": "our DFT code", "known_error": "In our tests on 61 crystals, our DFT code and VASP agreed within 0.05 eV on a centre and 1 point on a share nine times in ten, but another choice of orbitals often changes a share by 10 to 60% of itself, and typically moves a centre by 0.1 eV, or by 0.3 for an early metal's d and 0.7 for a metal's p."}, "notes": ["Our DFT code projects the states on free atoms' orbitals, made orthogonal by Löwdin's method, and our own script averages over energy, so counts and shares are approximate.", "A shell's centre is the mean energy of the middle 80% of its filled states, over all its element's atoms, and its marks are the means around their 10% and 90% points. Its count includes its share of the bonds, so a formally empty shell has one too.", "Energies are from the Fermi level, and states are counted down to −12 eV, or −17 for Ti 3d. A shell may have gaps between its marks, so its centre is a mean and needn't be a level. Weight in a distant band can pull a mark far out, and the centre too.", "Densities of states are of both spins, and are converged to about 5%, except beside narrow peaks and in dips. Those at the Fermi level are averaged over about 0.1 eV, so beside a steep edge they take in its tail.", "The rest of the states lies in shells that aren't named, such as most elements' outer s, or in no orbital, as between the atoms. Most metals' empty p shells aren't projected on, so their neighbours' counts and shares take in part of that weight.", "These states are calculated without spin–orbit coupling, which would split Ir 5d and Pt 5d."], "caution": "The crystal's structure or ground state is in some doubt; see the notes after the results.", "structure": {"cell": {"a": 5.018}, "sites": [["Ti", "6f", 0.2488, 0, 0.5], ["Ir", "1a", 0, 0, 0], ["Pt", "1b", 0.5, 0.5, 0.5]], "relaxed_in": "r²SCAN", "starting_structure": "a calculated one from the Open Quantum Materials Database"}, "values": {"filled_shells": {"Ti 3d": {"electrons_per_atom": 2.9, "centre_eV": -1.42, "lower_mark_eV": -4.1, "upper_mark_eV": -0.3}, "Ir 5d": {"electrons_per_atom": 7.9, "centre_eV": -3.14, "lower_mark_eV": -3.9, "upper_mark_eV": -1.7}, "Pt 5d": {"electrons_per_atom": 8.8, "centre_eV": -4.15, "lower_mark_eV": -4.6, "upper_mark_eV": -2.8}}, "states_at_the_fermi_level_per_eV_per_atom": 0.74, "mean_states_per_eV_per_atom_in_ranges_from_the_fermi_level": {"−1.5 to 0 eV": 1.24, "−0.3 to 0 eV": 0.97, "0 to 0.3 eV": 0.77, "0 to 1.5 eV": 0.96}, "shares_at_the_fermi_level_percent": {"Ti 3d": 78, "Ir 5d": 4, "Pt 5d": 2, "the rest": 15}, "states_at_the_fermi_level_per_eV_per_atom_of_its_element": {"Ti 3d": 0.78, "Ir 5d": 0.24, "Pt 5d": 0.14}}, "ground_state": {"method": "r²SCAN", "program": "our DFT code", "energy_above_hull_meV_per_atom": 0, "magnetic_order": "ferrimagnetic"}, "notes_on_the_results": {"notes": ["Within 1.5 eV of the Fermi level the density of states, per eV and atom and averaged over about 0.1 eV, is highest (1.96) at −0.75 eV. It stays above half of that from −1.13 to −0.18 eV. Within 1.5 eV of the Fermi level it is lowest (0.24) at the lower end of that range.", "The remaining notes are on the crystal's structure and ground state.", "DFT often gives a metal weak moments that the real one lacks, so this one's may not be real."]}, "run_times": {"this_property": ["Our DFT code, r²SCAN single point with density of states (8 atoms, 7×7×7 k-mesh, 13×13×13 k-mesh for the density of states, spin-polarised): 40 s on 16 vCPUs (AMD EPYC)."]}}